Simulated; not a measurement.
{"formula": "GeSF2", "space_group": "Pnna", "property": "vacancy", "of": {"defect": "Ge vacancy", "charge": 0}, "method": {"name": "r²SCAN+rVV10 supercell, relaxed in a fixed cell", "program": "dft", "known_error": "In 25 pure metals the vacancy's energy was 0.3 eV from the measured one on average and up to 1.1 eV off, and five vacancies other than O's in compounds with a gap were 0.2 to 1.1 eV too low; no alloy or metallic compound was checked, and of magnetic compounds only two oxides, whose O vacancies were 0.3 and 0.9 eV too high."}, "notes": ["Only the neutral defect was calculated, though in a crystal with a gap a charged one may cost less.", "The remaining notes are on the crystal's structure and ground state.", "The gap of a halide in r²SCAN+rVV10 is typically 25 to 35% too narrow, by our tests."], "caution": "Some of these results are doubtful; see the notes after them.", "values": {"formation_energy_with_its_atom_put_in_its_element_eV": null, "element_as": null, "change_of_net_moment_muB": null}, "structure": {"cell": {"a": 5.794, "b": 4.618, "c": 10.921}, "sites": [["Ge", "4c", 0.25, 0, 0.143], ["S", "4d", -0.0038, 0.25, 0.25], ["F", "8e", 0.0963, 0.7285, 0.4501]], "relaxed_in": "r²SCAN+rVV10", "starting_structure": "a calculated one from the Alexandria database"}, "ground_state": {"method": "r²SCAN+rVV10", "program": "dft", "energy_above_hull_meV_per_atom": 31, "magnetic_order": "none"}, "notes_on_the_results": {"notes": ["Another defect let the crystal relax to a form that is 5 meV per atom lower, so the crystal is unstable at 0 K, and these numbers are for the undistorted form.", "Its energy isn't settled. Of the 35 atoms over 5.0 Å away, it moves 2 by more than the 0.5 Å that is allowed. The largest such move is F's 0.55 Å, so the supercell may be too small for it, or the crystal unstable. In a supercell of 64 atoms that repeats every 10.9 Å, the calculation gave 2.27 eV for the vacancy, against Ge (space group Fd-3m). The cell's net moment changed by 2.00 μB. A lone vacancy's energy in this crystal may be very different, so nothing here counts as a value. A learned potential (PET-OMat) finds the crystal itself ready to distort, which may be its own error, so DFT started from the undistorted crystal. There was no general search for other minima, and one may be lower. Eight further starting structures for DFT had a new bond or two between the vacancy's anions, or one anion moved into the empty site. One of the first kind gave the lowest form."]}, "run_times": {"this_property": ["The learned potential PET-OMat, relaxations of a supercell with a vacancy (63 atoms, 1 defect position): 1.8 min on 16 vCPUs (AMD EPYC).", "r²SCAN+rVV10 relaxation in a fixed cell, 11 runs (6 k-points): from 33 s (64 atoms, 8 steps) to 2.9 min (63 atoms, 46 steps) on 16 vCPUs (AMD EPYC), summing to 15 min.", "r²SCAN+rVV10 single point, 21 runs (63 atoms, spin-polarised): from 20 s (6 k-points) to 51 s (16 k-points) on 16 vCPUs (AMD EPYC), summing to 10 min.", "r²SCAN+rVV10 single point, 2 runs (16 atoms): 10 s (24 k-points) and 14 s (64 k-points) on 4 vCPUs (AMD EPYC).", "Together these used 7.1 vCPU-hours.", "Its runs, timed or not, include those on the perfect crystal, but not any shared ones behind its element's energy."]}}